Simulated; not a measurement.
{"formula": "AgGaS2", "space_group": "I-42d", "property": "the electronic permittivity and Born charges in a chosen functional, on the same structure", "method": {"name": "the electrons' response, starting from the crystal as relaxed in r²SCAN", "program": "our DFT code", "settings": {"functional": "r2scan"}, "run_in": "r²SCAN", "as_run": ["Our DFT code calculated the response to a field by perturbation theory in r²SCAN, on the structure from r²SCAN."], "by_quantity": ["birefringence: r²SCAN, on the structure from r²SCAN, of the electrons alone, at long wavelengths; in size", "electronic permittivity: r²SCAN, on the structure from r²SCAN", "refractive index: r²SCAN, on the structure from r²SCAN, of the electrons alone, at long wavelengths"], "in_general": "Perturbation theory in the chosen functional, with no U, gives the electrons' response to a uniform field, with local fields and exchange and correlation. The structure and magnetic order stay the ground state's, so a difference between functionals is the electrons' alone. Against about 20 crystals' measurements, the mean permittivity in PBEsol was typically 10% high, in r²SCAN 4% high and in HSE06 2% off, more at narrow gaps. Our DFT code, or in a repeat VASP, gives the permittivity and the Born charges, and our own scripts impose the crystal's symmetry and the charges' sum rule, and take square roots for the indices."}, "notes": ["Our DFT code calculated the response to a field by perturbation theory in r²SCAN, on the structure from r²SCAN."], "structure": {"cell": {"a": 5.758, "c": 10.384}, "sites": [["Ag", "4a", 0, 0, 0], ["Ga", "4b", 0, 0, 0.5], ["S", "8d", 0.2894, 0.25, 0.125]], "relaxed_in": "r²SCAN", "starting_structure": "a measured one from the Crystallography Open Database"}, "values": {"electronic_permittivity_in_r²SCAN": 6.25, "refractive_index_in_r²SCAN": 2.499, "birefringence_in_r²SCAN": 0.061}, "notes_on_the_results": {"notes": ["Electronic permittivity ε∞, with the ions held: 6.35 in the plane of a and b and 6.04 along c, with a mean of 6.25. Well below the gap and above the vibrations, the mean gives a refractive index of 2.499, and the birefringence is 0.061, with the lower index for a field along c.", "Born charges in e, as means over directions: Ag +1.06, Ga +2.77, S −1.92 (principal values −2.78, −1.69 and −1.27)."]}, "run_times": {"this_calculation": ["Our DFT code, r²SCAN single point (8 atoms, 5×5×5 k-mesh): 15 s on 4 vCPUs (Intel Xeon).", "Our DFT code, r²SCAN DFPT permittivity and Born charges with their ground state (8 atoms, 5×5×5 k-mesh, 6×6×6 k-mesh for the field's response in a reduced basis): 4.8 min on 16 vCPUs (Intel Xeon).", "Together these used 78 vCPU-minutes."]}}